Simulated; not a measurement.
{"material": "amorphous SrTiO₃", "defect": "interstitial Na", "method": "These results are calculated by density functional theory, in the hybrid HSE06 unless a key names another functional. The film is modelled by 6 periodic cells, with no surface, which were chosen from 8 for a low energy and a wide gap. First the learned potential PET-MAD-S 1.6 quenched them from the melt at about 60 K/ps, with springs to keep hot anions from pairing. r²SCAN then aged each by keeping whichever of over 100 local disturbances lowered it, and r²SCAN+rVV10 relaxed it to zero stress. Plain r²SCAN then relaxed its atoms once more. Each site is a random hollow of a cell. The film only relaxes about the defect, and isn't melted or annealed with it, so an impurity that was there during growth may be bonded otherwise. The search can move the defect by a bond or more, and to another place at each charge. Our plane-wave PAW DFT code relaxed each charge at fixed volume and spin, first in r²SCAN (500 eV) from distorted starts and from the neighbouring charges' structures, and then in HSE06 (450 eV) from the best of those, at Γ. Spin–orbit coupling and zero-point motion are left out. Charged cells have Kumagai and Oba's correction, and vertical levels that of Gake et al., both in our own code, with the film's dielectric constants from perturbation theory in r²SCAN, at Γ in one to three of its cells.", "known_error": "In our tests, mostly on vacancies, H and main-group guests in oxides and nitrides, a site's thermodynamic level in HSE06 moved by 0.05 eV in VASP at the same structures (root mean square), by 0.2 in a cell four times as large, and by 0.2 with 60% more starts, which moved a mean of six sites by 0.1. Most hardly moved, and a few by 1 eV or more. Those starts moved HSE06's vertical levels by 0.4 eV, and formation energies in both HSE06 and r²SCAN by 0.2, apart from two sites in Si₃N₄. Where we compared them, HSE06's gaps of such cells lay from about 1.5 eV under measured ones (SiO₂ and AlN) to about 1 over (Nb₂O₅), so whether a level near an edge is in a real film's gap isn't settled.", "check_against_measurements": "In HSE06, eleven vertical levels in amorphous oxides were 0.9 eV from measured absorption, photoemission and detrapping energies (root mean square), which misses our bar of 0.6, though an absorption also has the attraction that these leave out. The error in a change was 1.2 eV, against 2.1 for predicting none. HSE06's thermodynamic levels in two silicate glasses failed against redox potentials in melts: under 80% of pairs were in order, and changes were worse than predicting none. A melt compensates each charge and these cells don't, and the errors follow the defect's charge, by about 1 eV for each unit.", "definitions": "A level is the Fermi level at which two relaxed charges are equal in energy, whatever barrier lies between them. A vertical level keeps the atoms of its first charge, and has no attraction between electron and hole. Each method's edges are its own highest filled and lowest empty levels of the same cell with nothing added. They can be tail states, and they and the film's own traps can lie on the miscoordinated atoms that a fast quench leaves. U is the level at which a charge gains an electron less that at which it loses one. It is given only at sites where every carrier is on or beside the defect, and the spin on the Na changes in both steps with no bond between anions made or broken, so its mean needn't be the difference of the mean levels. A carrier counts as spread if under about half of it lies in a sphere of 15 atoms' volume. So small a cell can't hold a shallow, hydrogen-like state. A state with no unpaired electron is spin-restricted. Each method has its own state of each charge, which is the lowest that it found, except that one with a spread carrier has to be 0.7 eV lower to count, and one with a carrier trapped elsewhere 0.5 eV. Charges that weren't tried can be lower, as the film itself can trap further carriers. A bond is any contact within 0.45 Å of the covalent radii's sum that no third atom bridges at over 80°. Formation energies have the Fermi level at the method's own valence edge, and exchange atoms with bcc Na. They leave out what the glass itself gained, where undoing the defect shows a gain. If the Na held all the change, its formal valence would be the charge. An atom's spin or share is that in its Voronoi cell.", "charges_tried": ["+1", "0"], "site": "5 of 6", "place_angstrom": [10.13, 7.38, 5.81], "the_host_cells_atoms_by_number_of_bonds_in_r2scan": {"O": {"3": 14, "4": 40, "5": 9}, "Sr": {"4": 1, "6": 6, "7": 7, "8": 6, "9": 1}, "Ti": {"4": 6, "5": 13, "6": 2}}, "structure_before_relaxing_made_from_the_r2scan_host": {"lattice_angstrom": [[11.443, -0.013, 0.258], [-0.013, 11.755, 0.072], [0.257, 0.072, 11.609]], "positions_angstrom": {"O1": [4.34, 10.7, 6.06], "O2": [10.45, 4.38, 7.24], "O3": [7.35, 6.31, 5.52], "O4": [7.65, 3.07, 11.07], "O5": [8.43, 11.63, 3.08], "O6": [7.94, 4.73, 8.48], "O7": [0.7, 8.06, 2.17], "O8": [5.87, 0.9, 9.44], "O9": [1.6, 5.86, 6.23], "O10": [5.64, 9.7, 1.68], "O11": [1.73, 10.76, 7.33], "O12": [8.86, 8.79, 3.14], "O13": [4.1, 3.38, 1.82], "O14": [6.1, 6.74, 1.42], "O15": [4.25, 10.27, 8.9], "O16": [2.01, 8.02, 4.52], "O17": [1.62, 9.99, 0.01], "O18": [11.07, 3.3, 2.22], "O19": [4.12, 8.38, 11.64], "O20": [3.61, 1.68, 7.8], "O21": [8.29, 1.1, 8.62], "O22": [6.29, 0.63, 0.4], "O23": [1.92, 2.21, 3.44], "O24": [10.92, 5.05, 10.88], "O25": [8.32, 4.06, 1.99], "O26": [9.1, 7.48, 9.55], "O27": [6.93, 8.7, 7.88], "O28": [6.78, 1.25, 5.83], "O29": [1.42, 7.29, 11.26], "O30": [10.83, 2.08, 9.35], "O31": [1.5, 4.2, 8.92], "O32": [3.28, 1.31, 10.6], "O33": [2.77, 9.96, 2.52], "O34": [6.41, 3.87, 4.33], "O35": [11.38, 11.18, 10.35], "O36": [10.83, 11.77, 7.63], "O37": [3.12, 6.99, 1.96], "O38": [9.72, 2.62, 4.62], "O39": [10.05, 9.52, 0.48], "O40": [3.29, 8.16, 7.22], "O41": [9.75, 6.94, 1.4], "O42": [9.05, 0.6, 10.99], "O43": [6.82, 9.38, 10.59], "O44": [9.16, 10.25, 9.05], "O45": [3.76, 3.14, 5.32], "O46": [4.75, 3.79, 9.49], "O47": [4.45, 5.95, 5.08], "O48": [1.23, 6.91, 8.7], "O49": [-0.01, 8.61, 6.85], "O50": [5.95, 3.65, 6.85], "O51": [1.03, 10.86, 4.77], "O52": [1.07, 2.55, 6.78], "O53": [9.89, 10.51, 5.44], "O54": [0.07, 0.87, 0.72], "O55": [2.14, 4.75, 11.5], "O56": [11.34, 10.33, 2.57], "O57": [6.95, 10.01, 5.02], "O58": [4.85, 1.55, 3.76], "O59": [4.7, 8.03, 3.62], "O60": [6.16, 5.99, 10.2], "O61": [2.41, 4.99, 3.53], "O62": [5.42, 6.05, 7.55], "O63": [10.15, 5.37, 3.9], "Sr64": [5.04, 10.84, 3.7], "Sr65": [5.62, 8.16, 5.9], "Sr66": [10.92, 0.76, 3.5], "Sr67": [7.92, 6.43, 3.09], "Sr68": [4.25, 5.22, 0.27], "Sr69": [1.53, 0.77, 8.87], "Sr70": [3.31, 4.34, 7.3], "Sr71": [9.17, 6.46, 7.28], "Sr72": [0.46, 4.13, 4.95], "Sr73": [6.42, 2.5, 1.97], "Sr74": [8.48, 2.77, 6.85], "Sr75": [2.6, 0.95, 5.59], "Sr76": [4.97, 7.93, 9.34], "Sr77": [6.53, 11.28, 7.51], "Sr78": [7.78, 10.48, 0.9], "Sr79": [8.44, 5.74, 11.17], "Sr80": [11.22, 8.72, 9.87], "Sr81": [4.69, 10.92, 11.26], "Sr82": [1.95, 2.4, 0.84], "Sr83": [0.48, 5.67, 1.74], "Sr84": [10.16, 2.73, 11.69], "Ti85": [7.4, 1.41, 10.54], "Ti86": [1.54, 7.42, 6.98], "Ti87": [4.41, 1.97, 9.35], "Ti88": [3.33, 3.31, 3.5], "Ti89": [9.64, 3.79, 3.23], "Ti90": [9.81, 0.26, 9.21], "Ti91": [7.98, 8.91, 9.33], "Ti92": [11.54, 3.4, 8.27], "Ti93": [1.34, 9.54, 3.39], "Ti94": [11.37, 10.42, 6.56], "Ti95": [3.36, 10.01, 7.39], "Ti96": [6.2, 4.89, 8.77], "Ti97": [5.63, 2.43, 5.22], "Ti98": [8.51, 10.29, 4.24], "Ti99": [2.12, 8.31, 0.69], "Ti100": [4.94, 8.05, 1.75], "Ti101": [3.2, 6.8, 3.87], "Ti102": [0.03, 10.91, 0.3], "Ti103": [1.11, 5.52, 10.19], "Ti104": [10.31, 8.51, 1.99], "Ti105": [5.98, 5.17, 5.72], "Na106": [10.13, 7.38, 5.81]}}, "gap_in_hse06_ev": 4.97, "gap_in_r2scan_ev": 3.64, "levels": [{"charges": "+1/0", "above_valence_edge_in_hse06_ev": 3.98, "below_conduction_edge_in_hse06_ev": 0.98, "above_valence_edge_in_r2scan_ev": 3.42, "notes_on_hse06": ["Here a carrier lies mainly on the film's atoms beyond the defect's first neighbours at charge 0, in a trap that the film has anyway or that the defect made."]}], "states_in_hse06": [{"charge": "+1", "unpaired_electrons": 0, "lowest_of_the_charges_tried_at_fermi_levels": "below 3.98 eV", "formation_energy_in_r2scan_ev": -3.38, "correction_included_in_hse06_ev": 0.22, "bonds_of_the_added_Na": "O at 2.28, O at 2.39, O at 2.52, O at 2.59, O at 2.59, O at 2.75, Sr at 3.50 Å", "unpaired_electrons_tried_in_either_method": [0], "starts": {"HSE06": 1, "r²SCAN": 7}, "largest_force_ev_per_angstrom": 0.024, "relaxed_positions_of_atoms_that_moved_over_0.15_angstrom": {"O1": [4.48, 10.64, 6.04], "O5": [8.29, 11.31, 3.11], "O9": [1.44, 5.95, 6.21], "O12": [9.25, 8.53, 3.56], "O28": [6.68, 1.2, 5.7], "O33": [2.75, 9.78, 2.29], "O36": [10.9, 11.66, 7.71], "O49": [0.03, 8.62, 6.67], "O51": [1.18, 10.86, 4.7], "O53": [10.07, 10.74, 5.39], "O57": [7.2, 9.88, 5.25], "O58": [4.85, 1.66, 3.66], "Sr64": [5.64, 11.12, 3.84], "Sr71": [9.08, 6.31, 7.45], "Sr73": [6.36, 2.66, 1.86], "Ti98": [8.69, 10.14, 4.36], "Na106": [11.16, 7.29, 4.81]}}, {"charge": "0", "unpaired_electrons": 1, "carriers": "some trapped elsewhere in the film", "lowest_of_the_charges_tried_at_fermi_levels": "above 3.98 eV", "formation_energy_in_r2scan_ev": 0.04, "bonds_of_the_added_Na": "O at 2.29, O at 2.39, O at 2.41, O at 2.59, O at 2.64, Sr at 3.47 Å", "atoms_with_most_spin": [{"atom": "Ti94", "spin": 0.86, "from_the_added_atom_angstrom": 3.6, "bonds": "O at 1.87, O at 1.98, O at 2.04, O at 2.05, O at 2.09 Å"}], "unpaired_electrons_tried_in_either_method": [1], "starts": {"HSE06": 2, "r²SCAN": 15}, "largest_force_ev_per_angstrom": 0.033, "relaxed_positions_of_atoms_that_moved_over_0.15_angstrom": {"O5": [8.19, 11.36, 3.08], "O12": [9.23, 8.57, 3.53], "O17": [1.52, 9.93, -0.09], "O28": [6.68, 1.2, 5.72], "O33": [2.75, 9.77, 2.25], "O49": [0.05, 8.5, 6.65], "O51": [1.19, 10.84, 4.65], "O53": [9.96, 10.87, 5.31], "O57": [7.14, 9.9, 5.24], "O58": [4.86, 1.67, 3.66], "Sr64": [5.58, 11.1, 3.82], "Sr71": [9.09, 6.36, 7.43], "Sr73": [6.38, 2.63, 1.88], "Ti98": [8.64, 10.19, 4.34], "Na106": [11.16, 7.32, 4.82]}}]}